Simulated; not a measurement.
{"formula": "Pd3Ag4", "space_group": "C2/m", "property": "relaxed structure and formation energy", "method": {"name": "r²SCAN", "program": "dft", "known_error": "On alloys and other crystals with few anions or none in our tests, it missed measured formation enthalpies by 0.05 eV per atom and volumes by 1.5% on average. Its competing phases and elements may have used any of our builds. Put on one zero, their energies agreed within 0.13 meV per atom in nine of ten, but about one magnetic run in fifty ended in another state."}, "notes": ["A learned potential took the relaxation's first steps, and DFT finished it. No distortion of lower symmetry was looked for, except any that an order of spins or orbitals brings, so the crystal may be unstable against one.", "The hull is built from a list of measured and predicted phases of these elements, in the same method. Most of those were relaxed by a learned potential and then loosely by DFT, which in a few left the potential's cell as it was.", "In our tests the cohesive energies of 22 transition metals missed by 0.4 eV per atom on average, and a compound carries its elements' errors in proportion.", "The states at the Fermi level are averaged over about 0.1 eV.", "A label such as Pd1 counts that element's sites, in the structure's order.", "The formation energy is relative to fcc Pd (ferromagnetic in r²SCAN, unlike the real metal; the moments lower that metal by about 10 meV per Pd atom) and fcc Ag."], "structure": {"cell": {"a": 13.599, "b": 2.766, "c": 6.925, "beta": 117.13}, "sites": [["Pd", "2a", 0, 0, 0], ["Pd", "4i", 0.2217, 0, 0.1451], ["Ag", "4i", 0.0791, 0, 0.7067], ["Ag", "4i", 0.3621, 0, 0.6023]], "relaxed_in": "r²SCAN", "before_relaxation": {"source": "a calculated one from the Alexandria database", "space_group": "C2/m", "cell": {"a": 13.721, "b": 2.8, "c": 7.007, "beta": 116.96}, "sites": [["Pd", "2a", 0, 0, 0], ["Pd", "4i", 0.2217, 0, 0.1446], ["Ag", "4i", 0.0794, 0, 0.7066], ["Ag", "4i", 0.3622, 0, 0.6032]]}}, "values": {"formation_energy_eV_per_atom": 0.012, "energy_above_hull_meV_per_atom": 88, "cohesive_energy_eV_per_atom": 3.39, "band_gap_eV": 0.0, "states_at_fermi_level_per_eV_per_atom": 0.44, "unenhanced_sommerfeld_coefficient_mJ_per_K2_per_mol_of_atoms": 1.03, "density_g_per_cm3": 10.75, "volume_Å3_per_atom": 16.56, "magnetic_order": "none", "dimensions_of_bonding": 3, "is_polar": false, "nearest_neighbours_Å": {"Ag–Ag": 2.68, "Pd–Ag": 2.7, "Pd–Pd": 2.71}, "neighbours": {"Pd1": "6 Ag (2 at 2.70 and 4 at 2.88 Å) and 4 Pd (2 at 2.71 and 2 at 2.77 Å)", "Pd2": "5 Pd (1 at 2.71, 2 at 2.77 and 2 at 2.82 Å) and 6 Ag at 2.76 to 2.86 Å", "Ag1": "7 Ag at 2.68 to 3.03 Å and 4 Pd (1 at 2.70, 1 at 2.76 and 2 at 2.79 Å)", "Ag2": "8 Ag at 2.77 to 3.05 Å and 5 Pd (2 at 2.84, 1 at 2.86 and 2 at 2.88 Å)"}, "lowest_mixture_of_other_formulas": [{"formula": "Pd4Ag5", "space_group": "C2/m", "share_of_atoms": 0.918, "formation_energy_eV_per_atom": -0.076, "structure_is_from": "Alexandria"}, {"formula": "PdAg3", "space_group": "P4/mmm", "share_of_atoms": 0.082, "formation_energy_eV_per_atom": -0.075, "structure_is_by_analogy": true}], "energy_above_that_mixture_meV_per_atom": 88}, "notes_on_the_results": {"notes": ["Another structure of this formula, one from Alexandria in space group Immm, lies 82 meV per atom below the crystal. That structure has a formation energy of −0.070 eV per atom and 16.2 Å³ per atom, and is listed with 7 atoms in its primitive cell. On its own mesh of k-points, that structure's gap is zero in r²SCAN.", "No lower state came from starting with parallel spins."]}, "run_times": {"relaxation_and_ground_state": ["The learned potential PET-MAD, first guess at the structure, which DFT may not use (7 atoms): 9 s on 4 vCPUs (AMD EPYC).", "r²SCAN single point, 5 runs (7 atoms): from 18 s (320 k-points, light settings) to 44 s (756 k-points) on 4 vCPUs (Intel Xeon), summing to 2.5 min.", "r²SCAN relaxation (7 atoms, 405 k-points, 5 steps): 18 s on 16 vCPUs (Intel Xeon).", "r²SCAN single point with band energies (7 atoms, 450 k-points, bands at 514 k-points): 10 s on 16 vCPUs (Intel Xeon).", "Together these used 18 vCPU-minutes."]}}